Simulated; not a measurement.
{"formula": "Ba2BSe4", "space_group": "P2_1/m", "property": "electric field gradients and quadrupole couplings", "method": {"name": "r²SCAN+rVV10", "program": "dft", "known_error": "In our tests on 74 crystals, 83 quadrupole couplings of various elements lay typically 10% from the measured ones, and within 25% four times in five, though small ones can be far off."}, "notes": ["The gradients are for atoms at rest. Vzz is the tensor's principal value of largest size. A coupling is the size of eQVzz/h, for the isotope's tabulated quadrupole moment Q (Stone, IAEA, INDC(NDS)-0833, 2021). A site's number counts its element's sites in the structure's order."], "values": {"sites": {"Ba1": {"Vzz_1e21_V_per_m2": -8.52, "asymmetry": 0.2, "isotope": "137Ba", "quadrupole_coupling_size_MHz": 48.6, "highest_NQR_line_MHz": 24.5}, "Ba2": {"Vzz_1e21_V_per_m2": 3.94, "asymmetry": 0.6, "isotope": "137Ba", "quadrupole_coupling_size_MHz": 22.5, "highest_NQR_line_MHz": 11.9}, "B": {"Vzz_1e21_V_per_m2": 0.67, "asymmetry": 0.69, "Vzz_axis": "along b", "isotope": "11B", "quadrupole_coupling_size_MHz": 0.654, "highest_NQR_line_MHz": 0.352}, "Se1": {"Vzz_1e21_V_per_m2": 27.0, "asymmetry": 0.04}, "Se2": {"Vzz_1e21_V_per_m2": 26.2, "asymmetry": 0.31}, "Se3": {"Vzz_1e21_V_per_m2": 38.2, "asymmetry": 0.68}}}, "structure": {"cell": {"a": 6.895, "b": 6.226, "c": 9.369, "beta": 107.43}, "sites": [["Ba", "2e", 0.1853, 0.25, 0.414], ["Ba", "2e", 0.2931, 0.25, 0.9643], ["B", "2e", 0.7238, 0.25, 0.7919], ["Se", "2e", 0.8377, 0.25, 0.0209], ["Se", "2e", 0.9208, 0.25, 0.6642], ["Se", "4f", 0.5073, 0.5105, 0.2819]], "relaxed_in": "r²SCAN+rVV10", "starting_structure": "a calculated one from the Alexandria database"}, "ground_state": {"method": "r²SCAN+rVV10", "program": "dft", "energy_above_hull_meV_per_atom": 80, "magnetic_order": "none"}, "notes_on_the_results": {"notes": ["By Löwdin's projections, B's p orbital along the axis of Vzz holds 0.72 electrons, and the two across it 0.78 each on average. These counts move charge from anions to cations, so they compare only between sites with like neighbours, and to about 0.03 electron. In our tests an imbalance of under 0.2 electron followed the gradient poorly.", "At Ba1, Ba2, Se1, Se2 and Se3, a coarser mesh of k-points may change the gradient by up to a quarter, or by 0.04 × 10²¹ V/m² where it is small."]}, "run_times": {"this_property": ["r²SCAN+rVV10 single point with electric field gradients, 2 runs (14 atoms): 23 s (240 k-points) and 34 s (490 k-points) on 16 vCPUs (AMD EPYC).", "r²SCAN+rVV10 single point (14 atoms, 240 k-points): 33 s on 16 vCPUs (AMD EPYC).", "Together these used 24 vCPU-minutes."]}}